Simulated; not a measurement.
{"material": "amorphous SiO₂/largely crystalline HfO₂ with an oxide layer of 75% Sc and 25% Zr", "family": "dipole layers between amorphous silica and largely crystalline hafnia", "design": {"dopant": "Sc", "codopant": "Zr", "share": 25}, "added_cations_1e14_per_cm2": {"Sc": 5.44, "Zr": 1.81}, "method": "Learned potentials made this structure. NEP89 quenched the two films, and PET-MAD relaxed them, and then, with every mass set to 25 u, melted the middle of the stack at 5000 K, held it at 3200 K for 4.5 ps, cooled it to 1400 K in 9 ps and then to 100 K, and relaxed it. r²SCAN at 500 eV (PAW, Γ point, dipole correction) then relaxed it for up to 12 steps, towards 0.12 eV/Å. Atoms tagged 0 stayed where the potentials put them, and those tagged 2 moved as one body. The undoped stacks' and crystalline oxides' values were calculated beforehand in the DFT code, with the same PAW files. A threshold shift is the vacuum step of a blank, which is the same stack with a layer of HfO₂, less this stack's.", "check_against_measurements": "This method missed its check: for six elements, differences between mean shifts were 0.32 V off, where 0.25 was allowed and predicting no change gives 0.44. That supports a large change's direction, and not its size. The other quantities are unchecked. Measured with Sc alone, in other stacks: −0.05 V for a whole film of its oxide, with fixed charge taken out (Adachi et al., ECS Transactions 11(4), 157, 2007). No measured shift was compared for Zr.", "limits": "There is no silicon channel, gate metal or fixed charge, and the layer was put at the interface by hand. The potentials have no explicit long-range electrostatics. PET-MAD's energies favour large dipoles more than r²SCAN's do, so it probably exaggerates differences between layers. The slab's free faces can set its gap. The melt's height is fixed by an assumed volume for each oxide, which the added thickness mostly repeats.", "note": "This is one small glass. Its step scatters from glass to glass by 0.6 to 1.2 V, depending on the layer, so only the mean of many is a prediction. A state's shares are as the DFT code divides it among the atoms, and another division would give other shares.", "zero_of_the_shifts": "The blank only adds HfO₂ to HfO₂, which should shift nothing, yet its vacuum step lies 0.26 ± 0.05 V from that of the stack with no layer, for an unknown cause. So the zero of these shifts is unsure by about that much, and those from the blank were mostly more negative than the measured ones. This layer's mean shift is negative from the blank and positive from the stack with no layer, so the calculation doesn't show which way it moves a threshold.", "threshold_shift_of_all_cells_V": {"mean": -0.124, "standard_error": 0.065, "cells": 127, "mean_from_the_stack_with_no_layer": 0.14}, "r2SCAN": {"vacuum_step_hafnia_less_silica_eV": -0.947, "slab_gap_eV": 3.849, "highest_filled_state_shares": {"O": 0.95, "Si": 0.0, "Hf": 0.05, "Zr": 0.0, "Sc": 0.0}, "lowest_empty_state_shares": {"O": 0.29, "Si": 0.03, "Hf": 0.0, "Zr": 0.18, "Sc": 0.5}, "threshold_shift_V": -0.612, "largest_force_left_eV_per_angstrom": 0.077, "dopants": {"Sc": {"effective_coordination_number": 4.65, "oxygen_bond_angstrom": 2.06, "share_of_its_oxygens_on_Si": 0.61, "share_of_its_oxygens_on_Hf": 0.39}, "Zr": {"effective_coordination_number": 4.67, "oxygen_bond_angstrom": 2.015, "share_of_its_oxygens_on_Si": 0.9, "share_of_its_oxygens_on_Hf": 0.2}}, "Si_O_Si_bridges": 38, "oxygens_on_one_Si": 20, "O_O_bonds": 0}, "structure_from_the_learned_potentials": {"cell_angstrom": [10.5, 10.5, 29.0], "elements": "O O Si O O O O Si Si O O Si O O O Si O O Si Si Si O O Si O O O Si O O Si Si O O O O O Si Si O O O Si Si O O Si O O Si O O O O O O O O O Si O Si Si O O O O Si Si O O Si O Hf O Hf O Hf Hf O O Hf Hf O O O O Hf O O O O O O O Hf O Hf O Hf O Hf O O Hf O O Hf O O O Hf O Hf O O O O O Hf O O O Hf O O O O Hf Hf O Hf Hf Hf O O O Hf O O O O O Hf Zr O Zr O O Sc O O O O Sc O Sc Sc Sc O O O Sc O O", "tags": "011101000101001110010010000011001100010010101110111010100001101011110111112211121121222211222112111112122111222222221111121112121221121222211222111111111111111111111", "positions_angstrom": [[2.293, 9.936, 7.283], [8.005, 0.593, 10.041], [8.702, 7.288, 13.637], [2.999, 5.144, 10.988], [10.026, 10.475, 7.488], [6.487, 4.067, 15.976], [7.614, 9.796, 6.18], [3.198, 8.731, 6.689], [0.568, 2.601, 8.756], [6.075, 0.092, 15.235], [9.346, 1.275, 5.392], [4.831, 1.045, 15.708], [1.461, 1.271, 8.764], [9.196, 4.045, 5.523], [3.359, 7.096, 12.609], [6.344, 5.694, 9.837], [6.15, 9.648, 11.111], [6.15, 9.936, 8.335], [1.002, 10.329, 8.183], [5.474, 2.658, 10.219], [3.392, 6.002, 7.565], [3.493, 7.612, 7.842], [7.883, 5.928, 10.231], [0.441, 7.893, 5.889], [5.853, 1.203, 6.374], [0.282, 7.858, 7.53], [1.754, 5.787, 7.632], [6.083, 5.442, 6.831], [8.135, 8.506, 9.677], [3.182, 0.955, 16.078], [0.398, 6.431, 8.341], [9.341, 2.633, 6.312], [6.086, 4.154, 10.193], [3.837, 2.752, 10.144], [2.081, 8.043, 5.617], [0.166, 2.857, 7.214], [4.703, 9.292, 6.207], [3.017, 4.079, 9.771], [6.062, 10.117, 6.719], [10.09, 9.16, 5.307], [2.35, 6.839, 15.406], [6.029, 2.026, 8.834], [3.413, 5.941, 16.214], [9.2, 10.286, 6.083], [1.022, 9.382, 9.498], [1.477, 3.788, 9.376], [2.412, 0.432, 13.241], [9.614, 5.577, 7.745], [1.543, 1.703, 13.703], [4.172, 5.947, 11.804], [9.877, 2.356, 9.842], [6.267, 6.156, 8.274], [7.883, 6.16, 14.364], [4.55, 5.86, 6.364], [3.947, 0.076, 13.445], [10.116, 6.56, 5.377], [7.469, 5.895, 6.057], [5.995, 3.833, 6.834], [8.076, 2.392, 7.292], [7.044, 9.776, 9.766], [4.874, 4.944, 12.86], [9.087, 5.544, 6.168], [9.14, 1.361, 10.892], [3.85, 4.76, 8.535], [2.196, 0.196, 11.623], [8.903, 2.038, 12.33], [4.877, 2.213, 14.544], [1.024, 9.773, 11.028], [6.465, 2.39, 7.317], [5.822, 1.888, 11.573], [10.351, 6.788, 9.849], [8.829, 7.21, 10.4], [6.519, 4.538, 19.994], [8.205, 0.744, 19.443], [4.716, 0.52, 21.683], [8.208, 1.782, 23.262], [3.304, 6.375, 17.771], [1.13, 5.503, 19.421], [2.945, 2.728, 17.421], [6.454, 2.933, 23.691], [5.168, 1.744, 17.187], [6.49, 8.362, 18.474], [9.955, 4.368, 22.16], [1.004, 1.58, 17.404], [4.716, 5.77, 21.678], [9.962, 0.492, 23.636], [1.205, 0.525, 21.679], [4.71, 7.03, 23.259], [9.738, 0.475, 14.795], [10.015, 6.322, 18.24], [9.964, 8.183, 23.689], [8.212, 8.498, 21.876], [4.713, 8.497, 21.871], [6.432, 9.821, 20.052], [8.216, 8.84, 14.017], [4.709, 1.782, 23.262], [6.412, 1.833, 19.53], [4.747, 5.521, 19.467], [9.999, 9.092, 16.542], [6.545, 3.221, 17.936], [4.713, 9.63, 18.034], [1.206, 1.783, 23.261], [9.943, 4.599, 20.08], [1.205, 3.249, 21.869], [1.208, 7.033, 23.256], [3.006, 9.821, 20.08], [3.244, 4.307, 15.859], [9.915, 3.088, 17.601], [6.465, 0.492, 23.634], [4.708, 3.244, 21.867], [2.958, 5.74, 23.621], [9.961, 9.62, 22.163], [8.204, 5.776, 21.679], [2.957, 4.363, 22.157], [8.206, 3.248, 21.872], [1.2, 5.773, 21.676], [8.172, 1.883, 17.649], [2.943, 4.821, 20.085], [6.458, 6.23, 18.181], [10.074, 8.337, 18.396], [1.395, 7.52, 19.312], [2.959, 8.18, 23.687], [3.023, 1.707, 19.172], [4.794, 0.579, 19.485], [10.307, 7.416, 14.044], [6.459, 5.74, 23.635], [8.255, 7.699, 19.339], [6.459, 8.182, 23.693], [3.114, 8.388, 18.641], [6.464, 9.615, 22.165], [8.216, 0.525, 21.681], [1.176, 0.651, 19.44], [8.282, 5.696, 19.441], [6.457, 4.367, 22.162], [10.007, 1.821, 19.461], [9.956, 2.934, 23.689], [2.959, 0.491, 23.63], [8.21, 7.03, 23.263], [2.958, 2.932, 23.687], [7.986, 9.856, 18.026], [10.053, 9.798, 19.914], [1.211, 8.5, 21.865], [9.955, 5.741, 23.631], [2.962, 9.616, 22.162], [1.805, 7.643, 13.67], [1.615, 9.676, 14.163], [5.0, 4.14, 14.651], [4.749, 7.547, 19.497], [0.872, 8.501, 11.986], [9.957, 9.588, 13.379], [6.998, 8.127, 16.502], [4.905, 6.158, 15.582], [4.565, 3.922, 18.186], [1.347, 4.007, 18.002], [10.113, 2.278, 13.993], [5.272, 6.53, 10.748], [7.953, 9.806, 15.943], [1.004, 0.002, 16.145], [6.896, 6.145, 16.134], [10.114, 0.063, 11.432], [1.531, 9.658, 17.961], [9.965, 3.22, 15.667], [5.73, 0.311, 12.661], [8.298, 4.364, 17.905], [8.828, 7.439, 12.012]]}, "structure_after_r2SCAN": {"cell_angstrom": [10.5, 10.5, 29.0], "elements": "O O Si O O O O Si Si O O Si O O O Si O O Si Si Si O O Si O O O Si O O Si Si O O O O O Si Si O O O Si Si O O Si O O Si O O O O O O O O O Si O Si Si O O O O Si Si O O Si O Hf O Hf O Hf Hf O O Hf Hf O O O O Hf O O O O O O O Hf O Hf O Hf O Hf O O Hf O O Hf O O O Hf O Hf O O O O O Hf O O O Hf O O O O Hf Hf O Hf Hf Hf O O O Hf O O O O O Hf Zr O Zr O O Sc O O O O Sc O Sc Sc Sc O O O Sc O O", "tags": "011101000101001110010010000011001100010010101110111010100001101011110111112211121121222211222112111112122111222222221111121112121221121222211222111111111111111111111", "positions_angstrom": [[2.293, 9.936, 7.283], [8.066, 0.574, 9.994], [8.815, 7.414, 13.499], [2.975, 5.214, 10.944], [10.026, 10.475, 7.488], [6.763, 4.205, 15.813], [7.614, 9.796, 6.18], [3.198, 8.731, 6.689], [0.568, 2.601, 8.756], [6.3, 0.205, 15.028], [9.346, 1.275, 5.392], [5.093, 1.166, 15.583], [1.461, 1.271, 8.764], [9.196, 4.045, 5.523], [3.423, 7.175, 12.536], [6.373, 5.723, 9.831], [6.247, 9.636, 11.097], [6.15, 9.936, 8.335], [1.002, 10.329, 8.183], [5.515, 2.69, 10.22], [3.392, 6.002, 7.565], [3.493, 7.612, 7.842], [7.898, 5.981, 10.262], [0.441, 7.893, 5.889], [5.853, 1.203, 6.374], [0.282, 7.858, 7.53], [1.754, 5.787, 7.632], [6.083, 5.442, 6.831], [8.168, 8.51, 9.542], [3.458, 1.102, 15.946], [0.398, 6.431, 8.341], [9.341, 2.633, 6.312], [6.135, 4.181, 10.166], [3.876, 2.801, 10.203], [2.081, 8.043, 5.617], [0.166, 2.857, 7.214], [4.703, 9.292, 6.207], [3.026, 4.092, 9.779], [6.062, 10.117, 6.719], [10.09, 9.16, 5.307], [2.541, 6.958, 15.339], [6.029, 2.026, 8.834], [3.669, 6.055, 16.051], [9.2, 10.286, 6.083], [1.059, 9.36, 9.467], [1.495, 3.77, 9.381], [2.577, 0.517, 13.118], [9.614, 5.577, 7.745], [1.683, 1.767, 13.602], [4.182, 6.017, 11.711], [9.853, 2.406, 9.805], [6.267, 6.156, 8.274], [7.96, 6.268, 14.141], [4.55, 5.86, 6.364], [4.107, 0.196, 13.344], [10.116, 6.56, 5.377], [7.469, 5.895, 6.057], [5.995, 3.833, 6.834], [8.076, 2.392, 7.292], [7.085, 9.771, 9.728], [4.926, 4.992, 12.699], [9.087, 5.544, 6.168], [9.162, 1.381, 10.85], [3.85, 4.76, 8.535], [2.323, 0.258, 11.515], [8.93, 2.051, 12.29], [5.136, 2.347, 14.441], [1.131, 9.837, 10.968], [6.465, 2.39, 7.317], [5.942, 1.924, 11.545], [10.385, 6.784, 9.841], [8.862, 7.258, 10.325], [6.866, 4.687, 19.744], [8.541, 0.913, 19.232], [5.067, 0.691, 21.436], [8.559, 1.953, 23.014], [3.617, 6.48, 17.613], [1.49, 5.685, 19.194], [3.236, 2.897, 17.234], [6.805, 3.104, 23.443], [5.498, 1.829, 17.062], [6.798, 8.525, 18.268], [10.305, 4.538, 21.912], [1.293, 1.763, 17.22], [5.066, 5.941, 21.43], [10.312, 0.662, 23.389], [1.556, 0.696, 21.431], [5.061, 7.2, 23.012], [9.896, 0.624, 14.679], [10.361, 6.477, 18.002], [10.315, 8.354, 23.441], [8.562, 8.669, 21.628], [5.064, 8.668, 21.623], [6.754, 9.978, 19.818], [8.374, 8.978, 13.884], [5.06, 1.953, 23.014], [6.754, 1.989, 19.346], [5.073, 5.684, 19.246], [10.284, 9.244, 16.327], [6.875, 3.385, 17.756], [5.042, 9.78, 17.775], [1.557, 1.954, 23.013], [10.289, 4.752, 19.814], [1.556, 3.42, 21.622], [1.558, 7.204, 23.008], [3.349, 9.972, 19.826], [3.508, 4.432, 15.678], [10.232, 3.297, 17.431], [6.816, 0.663, 23.386], [5.059, 3.415, 21.62], [3.308, 5.911, 23.374], [10.312, 9.79, 21.915], [8.555, 5.946, 21.431], [3.308, 4.534, 21.909], [8.556, 3.419, 21.624], [1.551, 5.944, 21.428], [8.516, 2.082, 17.474], [3.279, 4.96, 19.855], [6.76, 6.408, 18.003], [10.433, 8.486, 18.168], [1.733, 7.695, 19.084], [3.309, 8.351, 23.44], [3.342, 1.867, 18.978], [5.134, 0.755, 19.222], [10.403, 7.482, 13.961], [6.81, 5.911, 23.388], [8.602, 7.871, 19.083], [6.809, 8.353, 23.445], [3.445, 8.564, 18.389], [6.815, 9.786, 21.917], [8.567, 0.696, 21.433], [1.504, 0.813, 19.216], [8.627, 5.874, 19.207], [6.808, 4.538, 21.914], [10.341, 1.985, 19.269], [10.307, 3.105, 23.441], [3.309, 0.662, 23.382], [8.561, 7.201, 23.016], [3.308, 3.102, 23.44], [8.242, 10.058, 17.796], [10.374, 9.957, 19.671], [1.561, 8.67, 21.618], [10.306, 5.912, 23.384], [3.312, 9.786, 21.915], [1.901, 7.72, 13.625], [1.802, 9.771, 14.061], [5.275, 4.264, 14.482], [5.047, 7.717, 19.272], [0.983, 8.595, 11.953], [10.116, 9.704, 13.299], [7.282, 8.268, 16.305], [5.145, 6.29, 15.399], [4.893, 4.066, 17.972], [1.678, 4.182, 17.782], [10.263, 2.408, 13.856], [5.266, 6.593, 10.648], [8.208, 9.981, 15.776], [1.254, 0.199, 15.954], [7.133, 6.282, 15.976], [10.234, 0.155, 11.357], [1.836, 9.823, 17.721], [10.255, 3.405, 15.488], [5.918, 0.344, 12.643], [8.599, 4.576, 17.652], [8.942, 7.606, 11.896]]}, "run_times": ["melt and quench of 2 cells with the learned potential PET-MAD, 64 runs (165 atoms): 1,986 to 4,777 s each on 4 vCPUs (AMD EPYC, Intel Xeon).", "r²SCAN relaxation, 128 runs (165 atoms): 116 to 967 s each on 16 vCPUs (AMD EPYC, Intel Xeon).", "HSE06 single point, 4 runs (165 atoms): 430 to 681 s each on 16 vCPUs (AMD EPYC)."]}